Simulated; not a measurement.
{"formula": "ZnInAlSe4", "space_group": "I-4", "property": "Pockels effect", "method": {"name": "r²SCAN perturbation theory for χ⁽²⁾, the Raman tensors and the Born charges, and r²SCAN+rVV10 finite displacements for the vibrations at Γ, in a clamped cell at 0 K and at low optical frequency", "program": "The DFT code, with our own scripts for combining those by Veithen, Gonze and Ghosez's formula", "known_error": "In our tests on ten bulk crystals with gaps over 1.5 eV in r²SCAN, a main entry was typically 16% from the measured one and 0.6 to 1.3 times it, but three or four times off against films of AlN and GaN, and other entries were rougher."}, "notes": ["r is in Voigt's notation, with x, y and z along a, b and c. Symmetry gives the entries that aren't listed, and all change sign in the inverted crystal.", "Each largest value is over all polarisations of the light and directions of the field. The field's sense, which isn't given, is the one that makes r positive, and its parts' signs follow that.", "A field E changes the refractive index n by −n³rE/2.", "The remaining notes are on the crystal's structure and ground state.", "The gap in r²SCAN+rVV10 is typically 20 to 30% too narrow, by our tests."], "structure": {"cell": {"a": 5.557, "c": 11.404}, "sites": [["Zn", "2a", 0, 0, 0], ["In", "2c", 0, 0.5, 0.25], ["Al", "2b", 0, 0, 0.5], ["Se", "8g", 0.2195, 0.2703, 0.6249]], "relaxed_in": "r²SCAN+rVV10", "starting_structure": "a calculated one from the Open Quantum Materials Database"}, "values": {"largest_r_pm_per_V": 3.79, "largest_n3r_pm_per_V": 60.8, "largest_n3r_over_the_permittivity_along_the_field_pm_per_V": 6.39, "of_the_largest_r": {"light_polarised": "at θ = 68° from z and φ = −42° from x", "field": "at θ = 32° from z and φ = −38° from x", "electrons_part_pm_per_V": 3.0, "ions_part_pm_per_V": 0.79, "clamped_permittivity_along_the_field": 9.57, "vibrations_that_give_most": [{"frequency_cm-1": 108, "part_pm_per_V": 1.22, "kinetic_energy": "58% on Se and 30% on In"}, {"frequency_cm-1": 211, "part_pm_per_V": -0.42, "kinetic_energy": "61% on Se and 29% on In"}, {"frequency_cm-1": 212, "part_pm_per_V": -0.27, "kinetic_energy": "63% on Se and 34% on Zn"}]}, "of_the_largest_n3r_over_the_permittivity": {"light_polarised": "at θ = 62° from z and φ = −42° from x", "field": "at θ = 44° from z and φ = −38° from x", "refractive_index": 2.52, "r_pm_per_V": 3.76, "electrons_part_pm_per_V": 3.12, "ions_part_pm_per_V": 0.65, "clamped_permittivity_along_the_field": 9.43, "vibrations_that_give_most": [{"frequency_cm-1": 108, "part_pm_per_V": 0.93, "kinetic_energy": "58% on Se and 30% on In"}, {"frequency_cm-1": 211, "part_pm_per_V": -0.32, "kinetic_energy": "61% on Se and 29% on In"}]}, "r_pm_per_V": {"r63": -3.72, "r41": -2.85, "r51": 0.5, "r13": 0.41}, "electrons_parts_pm_per_V": {"r63": -2.69, "r41": -2.72, "r51": 0.46, "r13": 0.46}, "ions_parts_pm_per_V": {"r63": -1.03, "r41": -0.13, "r51": 0.03, "r13": -0.04}, "refractive_indices_for_light_polarised": {"across c": 2.523, "along c": 2.51}}, "ground_state": {"method": "r²SCAN+rVV10", "program": "dft", "energy_above_hull_meV_per_atom": 2, "magnetic_order": "none"}, "notes_on_the_results": {"notes": ["The electrons' response keeps r²SCAN's own gap, which is about 2.1 eV on its k-mesh, though a mesh can miss the band edges. The cell is clamped, as above its acoustic resonances, so the part that a piezoelectric strain adds is left out.", "The product n³r is largest for about the same light and field as r."]}, "run_times": {"this_property": ["r²SCAN DFPT Raman tensors and χ⁽²⁾ with their ground state (7 atoms, 4×4×4 k-mesh, 7×7×7 k-mesh for the density and further k-points of its own for the field's response): 2.2 min on 16 vCPUs (Intel Xeon).", "r²SCAN+rVV10 finite-difference Γ-point phonons with their ground state (7 atoms, 75 k-points): 34 s on 16 vCPUs (AMD EPYC).", "r²SCAN DFPT permittivity and Born charges with their ground state (7 atoms, 75 k-points, further k-points of its own for the field's response): 12 s on 16 vCPUs (AMD EPYC).", "Together these used 48 vCPU-minutes."]}}